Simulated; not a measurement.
{"material": "amorphous B₀.₅Si₀.₅O₁.₀₇N₀.₄₆ on GaN", "family": "amorphous insulators on GaN and silicon carbide", "design": {"channel": "GaN", "host": "B", "guest": "Si", "share": 0.5, "nitrogen": 0.3}, "what": "one periodic stack of amorphous B₀.₅Si₀.₅O₁.₀₇N₀.₄₆ and GaN(0001), with two interfaces", "formula": "Ga120B27H18N147O63Si27", "method": "Quenched from the melt with the learned potential PET-MAD, and partly relaxed in r²SCAN with the channel's inner planes held. The barriers use this stack's line-up, HSE06 edges for the channel, and dielectric-dependent PBE0 edges for the vibrating glass. The channel is two mirrored halves, whose backs are capped with hydrogen and face each other across a gap.", "check_against_measurements": {"summary": "Barriers for holes were compared with 18 photoemission values from three groups, mostly of simple oxides on GaN. A change of insulator within one group's values was 0.63 eV off, against 1.03 eV for predicting no change, but among the metal oxides alone it was hardly better than predicting no change. Barriers for electrons failed the same check (1.6 eV off, no better than no change), and oxynitrides, the interface's own dipole and the other properties are unchecked.", "properties": {"barrier for holes": {"bar": "missed, with an error in a change of 0.63 eV, where 0.5 was allowed and predicting no change gives 1.03", "least_change_taken_as_resolved": "0.65 eV"}}, "failed": {"barrier for electrons": "an error in a change of 1.63 eV, against a bar of 0.50 and 1.60 for predicting no change"}}, "known_limit": "Against 12 measured cases on GaN and SiC, ten of this method's conduction edges were within about 0.8 eV, as often high as low. MgO's was about 3 eV too low, and that of an oxide of Al and Ti 1.5 eV too high. So a change in the barrier for electrons between insulators was no better than predicting none.", "caveats": ["By our own rule, a cell is partly crystallised if its cations' strongest Bragg peak is over half a perfect crystal's. Glassy ones have 0.15 to 0.4 of it, and some lie between.", "The hybrid's gaps of these glasses can miss those of real films by about 2 eV either way. Silica's is 9.9 eV against a measured 8.9 (Afanas'ev and Stesmans, 2000), and MgO's barriers on GaN are 2.3 eV for holes and 0.1 for electrons, against a measured 1.2 and 2.8 (Supardan and colleagues, 2019)."], "against_photoemission": "This very pair wasn't compared. In the check's SiO₂ on GaN, the barrier for holes is within 0.1 eV of the median of 2 series of measurements (whose values span 1.2 eV). Nitrogen moves the valence edge, and this design may miss by another amount.", "quench_ps": 13.8, "partly_crystallised": false, "strongest_bragg_peak_of_the_cations": 0.263, "barriers_ev": {"electrons": 3.711, "holes": 0.724}, "r2scan_gap_at_one_k_point_ev": 1.453, "largest_force_left_ev_angstrom": 0.05, "structure_from_learned_potential": {"lattice_angstrom": [[9.567, 5.524, 0.0], [-9.567, 5.524, 0.0], [0.0, 0.0, 48.084]], "sites_fractional": [["Ga", 0.9977, 0.5021, 0.5864], ["Ga", 0.1607, 0.8314, 0.5891], ["Ga", 0.0147, 0.0081, 0.5881], ["Ga", 0.1535, 0.3348, 0.5833], ["Ga", 0.3246, 0.6507, 0.5829], ["Ga", 0.3408, 0.1626, 0.5845], ["Ga", 0.4957, 0.4868, 0.5809], ["Ga", 0.6691, 0.8273, 0.5817], ["Ga", 0.493, 0.9874, 0.5802], ["Ga", 0.6632, 0.3246, 0.5773], ["Ga", 0.8315, 0.6639, 0.5795], ["Ga", 0.8385, 0.1575, 0.5897], ["N", 0.1648, 0.6691, 0.5723], ["N", 0.3248, 0.9899, 0.5707], ["N", 0.175, 0.1722, 0.5716], ["N", 0.3315, 0.4904, 0.5686], ["N", 0.4962, 0.8214, 0.5704], ["N", 0.4986, 0.3244, 0.5674], ["N", 0.6634, 0.6581, 0.5678], ["N", 0.8414, 0.9974, 0.5722], ["N", 0.6673, 0.1575, 0.5716], ["N", 0.8298, 0.4948, 0.5692], ["N", 0.0004, 0.8349, 0.5721], ["N", 0.989, 0.3366, 0.5698], ["Ga", 0.1658, 0.6677, 0.5308], ["Ga", 0.3304, 0.9984, 0.5299], ["Ga", 0.1679, 0.1678, 0.5306], ["Ga", 0.3326, 0.4983, 0.5288], ["Ga", 0.4992, 0.8304, 0.5292], ["Ga", 0.4985, 0.3321, 0.5277], ["Ga", 0.666, 0.6655, 0.5282], ["Ga", 0.8365, 0.0014, 0.5309], ["Ga", 0.6686, 0.1646, 0.5295], ["Ga", 0.8347, 0.4999, 0.5286], ["Ga", 0.002, 0.836, 0.5304], ["Ga", 0.998, 0.334, 0.53], ["N", 0.0, 0.5, 0.5162], ["N", 0.1667, 0.8333, 0.5162], ["N", 0.0, 0.0, 0.5162], ["N", 0.1667, 0.3333, 0.5162], ["N", 0.3333, 0.6667, 0.5162], ["N", 0.3333, 0.1667, 0.5162], ["N", 0.5, 0.5, 0.5162], ["N", 0.6667, 0.8333, 0.5162], ["N", 0.5, 0.0, 0.5162], ["N", 0.6667, 0.3333, 0.5162], ["N", 0.8333, 0.6667, 0.5162], ["N", 0.8333, 0.1667, 0.5162], ["Ga", 0.0, 0.5, 0.4755], ["Ga", 0.1667, 0.8333, 0.4755], ["Ga", 0.0, 0.0, 0.4755], ["Ga", 0.1667, 0.3333, 0.4755], ["Ga", 0.3333, 0.6667, 0.4755], ["Ga", 0.3333, 0.1667, 0.4755], ["Ga", 0.5, 0.5, 0.4755], ["Ga", 0.6667, 0.8333, 0.4755], ["Ga", 0.5, 0.0, 0.4755], ["Ga", 0.6667, 0.3333, 0.4755], ["Ga", 0.8333, 0.6667, 0.4755], ["Ga", 0.8333, 0.1667, 0.4755], ["N", 0.1667, 0.6667, 0.4622], ["N", 0.3333, 1.0, 0.4622], ["N", 0.1667, 0.1667, 0.4622], ["N", 0.3333, 0.5, 0.4622], ["N", 0.5, 0.8333, 0.4622], ["N", 0.5, 0.3333, 0.4622], ["N", 0.6667, 0.6667, 0.4622], ["N", 0.8333, 1.0, 0.4622], ["N", 0.6667, 0.1667, 0.4622], ["N", 0.8333, 0.5, 0.4622], ["N", 0.0, 0.8333, 0.4622], ["N", 1.0, 0.3333, 0.4622], ["Ga", 0.1667, 0.6667, 0.4215], ["Ga", 0.3333, 1.0, 0.4215], ["Ga", 0.1667, 0.1667, 0.4215], ["Ga", 0.3333, 0.5, 0.4215], ["Ga", 0.5, 0.8333, 0.4215], ["Ga", 0.5, 0.3333, 0.4215], ["Ga", 0.6667, 0.6667, 0.4215], ["Ga", 0.8333, 1.0, 0.4215], ["Ga", 0.6667, 0.1667, 0.4215], ["Ga", 0.8333, 0.5, 0.4215], ["Ga", 0.0, 0.8333, 0.4215], ["Ga", 1.0, 0.3333, 0.4215], ["N", 0.0, 0.5, 0.4082], ["N", 0.1667, 0.8333, 0.4082], ["N", 0.0, 0.0, 0.4082], ["N", 0.1667, 0.3333, 0.4082], ["N", 0.3333, 0.6667, 0.4082], ["N", 0.3333, 0.1667, 0.4082], ["N", 0.5, 0.5, 0.4082], ["N", 0.6667, 0.8333, 0.4082], ["N", 0.5, 0.0, 0.4082], ["N", 0.6667, 0.3333, 0.4082], ["N", 0.8333, 0.6667, 0.4082], ["N", 0.8333, 0.1667, 0.4082], ["Ga", 0.0, 0.5, 0.3675], ["Ga", 0.1667, 0.8333, 0.3675], ["Ga", 0.0, 0.0, 0.3675], ["Ga", 0.1667, 0.3333, 0.3675], ["Ga", 0.3333, 0.6667, 0.3675], ["Ga", 0.3333, 0.1667, 0.3675], ["Ga", 0.5, 0.5, 0.3675], ["Ga", 0.6667, 0.8333, 0.3675], ["Ga", 0.5, 0.0, 0.3675], ["Ga", 0.6667, 0.3333, 0.3675], ["Ga", 0.8333, 0.6667, 0.3675], ["Ga", 0.8333, 0.1667, 0.3675], ["N", 0.1667, 0.6667, 0.3541], ["N", 0.3333, 1.0, 0.3541], ["N", 0.1667, 0.1667, 0.3541], ["N", 0.3333, 0.5, 0.3541], ["N", 0.5, 0.8333, 0.3541], ["N", 0.5, 0.3333, 0.3541], ["N", 0.6667, 0.6667, 0.3541], ["N", 0.8333, 1.0, 0.3541], ["N", 0.6667, 0.1667, 0.3541], ["N", 0.8333, 0.5, 0.3541], ["N", 0.0, 0.8333, 0.3541], ["N", 1.0, 0.3333, 0.3541], ["H", 0.3333, 1.0, 0.3329], ["H", 0.1667, 0.1667, 0.3329], ["H", 0.3333, 0.5, 0.3329], ["H", 0.5, 0.8333, 0.3329], ["H", 0.6667, 0.6667, 0.3329], ["H", 0.6667, 0.1667, 0.3329], ["H", 0.8333, 0.5, 0.3329], ["H", 0.0, 0.8333, 0.3329], ["H", 1.0, 0.3333, 0.3329], ["Ga", 0.9856, 0.4924, 0.9963], ["Ga", 0.1561, 0.8307, 0.9984], ["Ga", 0.9985, 0.9972, 0.0017], ["Ga", 0.168, 0.3298, 0.0016], ["Ga", 0.326, 0.6607, 0.9977], ["Ga", 0.3322, 0.1623, 0.0032], ["Ga", 0.4973, 0.5003, 0.0019], ["Ga", 0.6674, 0.831, 0.0028], ["Ga", 0.497, 0.998, 0.0065], ["Ga", 0.6657, 0.3389, 0.0007], ["Ga", 0.8261, 0.6682, 0.0], ["Ga", 0.8363, 0.1651, 0.9991], ["N", 0.1581, 0.6619, 0.0101], ["N", 0.3284, 0.9928, 0.014], ["N", 0.1659, 0.1651, 0.0148], ["N", 0.33, 0.4996, 0.0137], ["N", 0.4948, 0.8291, 0.0124], ["N", 0.4997, 0.3316, 0.0151], ["N", 0.6604, 0.6638, 0.0159], ["N", 0.833, 0.0021, 0.0143], ["N", 0.6666, 0.1684, 0.0112], ["N", 0.831, 0.5023, 0.0135], ["N", 0.9929, 0.8279, 0.0145], ["N", 0.0018, 0.3352, 0.0124], ["Ga", 0.1647, 0.6655, 0.0522], ["Ga", 0.3307, 0.9984, 0.055], ["Ga", 0.1661, 0.1666, 0.0548], ["Ga", 0.3333, 0.5002, 0.0542], ["Ga", 0.4988, 0.8303, 0.0544], ["Ga", 0.5007, 0.3339, 0.0549], ["Ga", 0.6666, 0.6657, 0.0552], ["Ga", 0.8341, 0.0009, 0.0544], ["Ga", 0.6688, 0.1689, 0.0543], ["Ga", 0.8344, 0.5016, 0.0538], ["Ga", 0.9988, 0.832, 0.0543], ["Ga", 0.0009, 0.3349, 0.0534], ["N", 0.0, 0.5, 0.0673], ["N", 0.1667, 0.8333, 0.0673], ["N", 0.0, 0.0, 0.0673], ["N", 0.1667, 0.3333, 0.0673], ["N", 0.3333, 0.6667, 0.0673], ["N", 0.3333, 0.1667, 0.0673], ["N", 0.5, 0.5, 0.0673], ["N", 0.6667, 0.8333, 0.0673], ["N", 0.5, 0.0, 0.0673], ["N", 0.6667, 0.3333, 0.0673], ["N", 0.8333, 0.6667, 0.0673], ["N", 0.8333, 0.1667, 0.0673], ["Ga", 0.0, 0.5, 0.108], ["Ga", 0.1667, 0.8333, 0.108], ["Ga", 0.0, 0.0, 0.108], ["Ga", 0.1667, 0.3333, 0.108], ["Ga", 0.3333, 0.6667, 0.108], ["Ga", 0.3333, 0.1667, 0.108], ["Ga", 0.5, 0.5, 0.108], ["Ga", 0.6667, 0.8333, 0.108], ["Ga", 0.5, 0.0, 0.108], ["Ga", 0.6667, 0.3333, 0.108], ["Ga", 0.8333, 0.6667, 0.108], ["Ga", 0.8333, 0.1667, 0.108], ["N", 0.1667, 0.6667, 0.1213], ["N", 0.3333, 1.0, 0.1213], ["N", 0.1667, 0.1667, 0.1213], ["N", 0.3333, 0.5, 0.1213], ["N", 0.5, 0.8333, 0.1213], ["N", 0.5, 0.3333, 0.1213], ["N", 0.6667, 0.6667, 0.1213], ["N", 0.8333, 1.0, 0.1213], ["N", 0.6667, 0.1667, 0.1213], ["N", 0.8333, 0.5, 0.1213], ["N", 0.0, 0.8333, 0.1213], ["N", 1.0, 0.3333, 0.1213], ["Ga", 0.1667, 0.6667, 0.162], ["Ga", 0.3333, 1.0, 0.162], ["Ga", 0.1667, 0.1667, 0.162], ["Ga", 0.3333, 0.5, 0.162], ["Ga", 0.5, 0.8333, 0.162], ["Ga", 0.5, 0.3333, 0.162], ["Ga", 0.6667, 0.6667, 0.162], ["Ga", 0.8333, 1.0, 0.162], ["Ga", 0.6667, 0.1667, 0.162], ["Ga", 0.8333, 0.5, 0.162], ["Ga", 0.0, 0.8333, 0.162], ["Ga", 1.0, 0.3333, 0.162], ["N", 0.0, 0.5, 0.1754], ["N", 0.1667, 0.8333, 0.1754], ["N", 0.0, 0.0, 0.1754], ["N", 0.1667, 0.3333, 0.1754], ["N", 0.3333, 0.6667, 0.1754], ["N", 0.3333, 0.1667, 0.1754], ["N", 0.5, 0.5, 0.1754], ["N", 0.6667, 0.8333, 0.1754], ["N", 0.5, 0.0, 0.1754], ["N", 0.6667, 0.3333, 0.1754], ["N", 0.8333, 0.6667, 0.1754], ["N", 0.8333, 0.1667, 0.1754], ["Ga", 0.0, 0.5, 0.2161], ["Ga", 0.1667, 0.8333, 0.2161], ["Ga", 0.0, 0.0, 0.2161], ["Ga", 0.1667, 0.3333, 0.2161], ["Ga", 0.3333, 0.6667, 0.2161], ["Ga", 0.3333, 0.1667, 0.2161], ["Ga", 0.5, 0.5, 0.2161], ["Ga", 0.6667, 0.8333, 0.2161], ["Ga", 0.5, 0.0, 0.2161], ["Ga", 0.6667, 0.3333, 0.2161], ["Ga", 0.8333, 0.6667, 0.2161], ["Ga", 0.8333, 0.1667, 0.2161], ["N", 0.1667, 0.6667, 0.2294], ["N", 0.3333, 1.0, 0.2294], ["N", 0.1667, 0.1667, 0.2294], ["N", 0.3333, 0.5, 0.2294], ["N", 0.5, 0.8333, 0.2294], ["N", 0.5, 0.3333, 0.2294], ["N", 0.6667, 0.6667, 0.2294], ["N", 0.8333, 1.0, 0.2294], ["N", 0.6667, 0.1667, 0.2294], ["N", 0.8333, 0.5, 0.2294], ["N", 0.0, 0.8333, 0.2294], ["N", 1.0, 0.3333, 0.2294], ["H", 0.3333, 1.0, 0.2506], ["H", 0.1667, 0.1667, 0.2506], ["H", 0.3333, 0.5, 0.2506], ["H", 0.5, 0.8333, 0.2506], ["H", 0.6667, 0.6667, 0.2506], ["H", 0.6667, 0.1667, 0.2506], ["H", 0.8333, 0.5, 0.2506], ["H", 0.0, 0.8333, 0.2506], ["H", 1.0, 0.3333, 0.2506], ["O", 0.3529, 0.2958, 0.9189], ["O", 0.7023, 0.3097, 0.6898], ["Si", 0.4287, 0.4812, 0.7629], ["N", 0.0259, 0.1857, 0.6721], ["O", 0.8683, 0.3079, 0.6608], ["O", 0.0123, 0.2394, 0.6142], ["B", 0.9637, 0.0491, 0.749], ["B", 0.3619, 0.1612, 0.6843], ["Si", 0.7411, 0.3751, 0.7725], ["O", 0.4876, 0.7304, 0.9279], ["N", 0.4257, 0.1812, 0.7132], ["O", 0.3083, 0.7895, 0.7556], ["N", 0.9899, 0.9094, 0.6764], ["B", 0.7467, 0.9883, 0.727], ["Si", 0.1788, 0.68, 0.8174], ["O", 0.2181, 0.3232, 0.9615], ["O", 0.4561, 0.9498, 0.6198], ["B", 0.8782, 0.5241, 0.8141], ["O", 0.6941, 0.8348, 0.9659], ["B", 0.0177, 0.3923, 0.7373], ["N", 0.4861, 0.4005, 0.8367], ["N", 0.4789, 0.627, 0.8387], ["B", 0.4657, 0.5076, 0.8229], ["O", 0.7292, 0.0425, 0.6216], ["N", 0.2727, 0.6836, 0.8452], ["B", 0.2018, 0.6, 0.6829], ["N", 0.0781, 0.541, 0.7422], ["O", 0.4722, 0.4791, 0.8878], ["Si", 0.3659, 0.3126, 0.9525], ["O", 0.2098, 0.5913, 0.7928], ["Si", 0.8569, 0.95, 0.8509], ["O", 0.5913, 0.5856, 0.7532], ["N", 0.5713, 0.8646, 0.6685], ["O", 0.7505, 0.4434, 0.8043], ["Si", 0.0553, 0.1347, 0.8039], ["O", 0.4278, 0.4975, 0.796], ["B", 0.8219, 0.514, 0.6289], ["O", 0.0306, 0.315, 0.7584], ["B", 0.7563, 0.3275, 0.6635], ["N", 0.4038, 0.1189, 0.8362], ["Si", 0.6481, 0.6274, 0.6293], ["N", 0.3042, 0.4843, 0.9216], ["B", 0.6478, 0.5147, 0.9595], ["N", 0.9623, 0.5415, 0.6234], ["B", 0.4753, 0.0801, 0.6312], ["N", 0.0939, 0.0621, 0.6268], ["Si", 0.9194, 0.7486, 0.692], ["N", 0.5209, 0.4664, 0.6197], ["N", 0.7723, 0.439, 0.9136], ["Si", 0.5635, 0.4294, 0.8693], ["B", 0.9422, 0.3144, 0.9508], ["O", 0.3888, 0.5945, 0.6526], ["O", 0.2455, 0.3518, 0.6397], ["N", 0.9098, 0.4234, 0.9588], ["O", 0.3538, 0.1757, 0.9657], ["O", 0.2568, 0.0488, 0.6716], ["Si", 0.6271, 0.819, 0.9102], ["N", 0.2196, 0.2173, 0.814], ["Si", 0.9918, 0.6341, 0.744], ["B", 0.6055, 0.7352, 0.852], ["B", 0.3807, 0.6125, 0.7185], ["O", 0.9156, 0.688, 0.9027], ["B", 0.3692, 0.6519, 0.8423], ["O", 0.3025, 0.6201, 0.9605], ["O", 0.1447, 0.8614, 0.9617], ["O", 0.5793, 0.2969, 0.8806], ["B", 0.7439, 0.7653, 0.9513], ["O", 0.7418, 0.2252, 0.8927], ["Si", 0.9179, 0.8364, 0.9056], ["Si", 0.6326, 0.6105, 0.7204], ["Si", 0.0924, 0.2058, 0.6388], ["O", 0.9491, 0.3176, 0.7141], ["B", 0.6937, 0.316, 0.8959], ["B", 0.29, 0.4917, 0.6358], ["Si", 0.5662, 0.3217, 0.6973], ["O", 0.2371, 0.5332, 0.6146], ["O", 0.0008, 0.7085, 0.7148], ["N", 0.708, 0.3884, 0.6408], ["B", 0.806, 0.5627, 0.8968], ["O", 0.6046, 0.9394, 0.7211], ["O", 0.9652, 0.0135, 0.8264], ["Si", 0.1205, 0.9617, 0.65], ["O", 0.1754, 0.6852, 0.6671], ["B", 0.939, 0.2752, 0.7804], ["Si", 0.6888, 0.0695, 0.8808], ["Si", 0.9877, 0.3142, 0.6815], ["Si", 0.237, 0.6191, 0.7599], ["O", 0.6269, 0.4682, 0.712], ["B", 0.4765, 0.0759, 0.8491], ["O", 0.9258, 0.9137, 0.8767], ["N", 0.4585, 0.292, 0.6698], ["O", 0.7934, 0.6246, 0.6194], ["O", 0.9669, 0.2208, 0.8029], ["Si", 0.0551, 0.6762, 0.646], ["N", 0.5028, 0.4712, 0.9626], ["O", 0.3193, 0.0398, 0.7634], ["N", 0.0041, 0.5983, 0.8219], ["O", 0.3017, 0.6549, 0.7033], ["O", 0.0616, 0.9288, 0.9221], ["N", 0.3387, 0.5545, 0.7464], ["Si", 0.239, 0.8717, 0.7717], ["O", 0.9208, 0.6501, 0.6665], ["O", 0.8317, 0.5154, 0.7534], ["B", 0.3765, 0.4226, 0.9082], ["O", 0.0552, 0.3537, 0.9333], ["O", 0.5481, 0.0274, 0.8613], ["Si", 0.5248, 0.3335, 0.637], ["N", 0.1281, 0.8357, 0.6302], ["O", 0.64, 0.7581, 0.6173], ["O", 0.6478, 0.653, 0.6624], ["N", 0.7629, 0.8001, 0.9216], ["O", 0.0343, 0.0647, 0.7729], ["O", 0.0266, 0.0627, 0.7237], ["O", 0.7867, 0.7309, 0.7109], ["O", 0.5927, 0.7716, 0.878], ["O", 0.6822, 0.4028, 0.9607], ["Si", 0.3586, 0.2334, 0.8268], ["O", 0.727, 0.8056, 0.838], ["Si", 0.598, 0.9782, 0.6415], ["B", 0.0795, 0.9277, 0.9507], ["O", 0.0709, 0.7713, 0.7643], ["O", 0.821, 0.0121, 0.7506], ["B", 0.6493, 0.933, 0.6938], ["O", 0.8743, 0.1854, 0.9618], ["N", 0.7659, 0.6523, 0.9618], ["O", 0.5631, 0.1007, 0.6537], ["O", 0.652, 0.977, 0.9085], ["O", 0.1323, 0.4595, 0.6777], ["O", 0.3761, 0.3167, 0.7554], ["B", 0.1859, 0.3867, 0.9386], ["B", 0.3688, 0.6176, 0.9367], ["N", 0.5074, 0.638, 0.7052], ["N", 0.4443, 0.1768, 0.6189], ["N", 0.7959, 0.9953, 0.6988], ["O", 0.2423, 0.8414, 0.8048], ["B", 0.8031, 0.43, 0.9439], ["O", 0.8, 0.0545, 0.8616], ["O", 0.7249, 0.5544, 0.8734], ["Si", 0.5246, 0.6889, 0.6711], ["Si", 0.9622, 0.0354, 0.6918], ["Si", 0.4182, 0.1946, 0.7487], ["O", 0.8205, 0.287, 0.7773], ["O", 0.0203, 0.9914, 0.965], ["O", 0.5815, 0.2716, 0.7622]]}, "structure_after_r2scan": {"lattice_angstrom": [[9.567, 5.524, 0.0], [-9.567, 5.524, 0.0], [0.0, 0.0, 48.084]], "sites_fractional": [["Ga", 0.0031, 0.5061, 0.5863], ["Ga", 0.165, 0.8342, 0.5891], ["Ga", 0.0197, 0.0109, 0.5881], ["Ga", 0.156, 0.3328, 0.5825], ["Ga", 0.329, 0.6559, 0.5832], ["Ga", 0.3452, 0.1658, 0.5848], ["Ga", 0.5002, 0.4911, 0.5811], ["Ga", 0.6733, 0.8313, 0.5815], ["Ga", 0.4975, 0.9908, 0.5804], ["Ga", 0.6647, 0.3261, 0.5786], ["Ga", 0.8349, 0.6665, 0.5794], ["Ga", 0.8433, 0.1606, 0.5892], ["N", 0.169, 0.6723, 0.5717], ["N", 0.3294, 0.9932, 0.5708], ["N", 0.1786, 0.1731, 0.5709], ["N", 0.3331, 0.4927, 0.5694], ["N", 0.5001, 0.8248, 0.5703], ["N", 0.5014, 0.328, 0.5674], ["N", 0.667, 0.6615, 0.5676], ["N", 0.8459, 0.0003, 0.5719], ["N", 0.6707, 0.1604, 0.5714], ["N", 0.8322, 0.4965, 0.5696], ["N", 0.0042, 0.8373, 0.572], ["N", 0.9932, 0.3398, 0.5695], ["Ga", 0.1662, 0.6682, 0.5308], ["Ga", 0.3308, 0.9986, 0.5301], ["Ga", 0.1684, 0.1676, 0.5304], ["Ga", 0.3327, 0.4985, 0.5292], ["Ga", 0.4994, 0.8308, 0.5294], ["Ga", 0.499, 0.3324, 0.528], ["Ga", 0.6664, 0.6659, 0.5282], ["Ga", 0.8371, 0.0018, 0.5309], ["Ga", 0.6689, 0.1655, 0.5298], ["Ga", 0.8344, 0.4996, 0.529], ["Ga", 0.0026, 0.8364, 0.5306], ["Ga", 0.9982, 0.3345, 0.5299], ["N", 0.0, 0.5, 0.5162], ["N", 0.1667, 0.8333, 0.5162], ["N", 0.0, 0.0, 0.5162], ["N", 0.1667, 0.3333, 0.5162], ["N", 0.3333, 0.6667, 0.5162], ["N", 0.3333, 0.1667, 0.5162], ["N", 0.5, 0.5, 0.5162], ["N", 0.6667, 0.8333, 0.5162], ["N", 0.5, 0.0, 0.5162], ["N", 0.6667, 0.3333, 0.5162], ["N", 0.8333, 0.6667, 0.5162], ["N", 0.8333, 0.1667, 0.5162], ["Ga", 0.0, 0.5, 0.4755], ["Ga", 0.1667, 0.8333, 0.4755], ["Ga", 0.0, 0.0, 0.4755], ["Ga", 0.1667, 0.3333, 0.4755], ["Ga", 0.3333, 0.6667, 0.4755], ["Ga", 0.3333, 0.1667, 0.4755], ["Ga", 0.5, 0.5, 0.4755], ["Ga", 0.6667, 0.8333, 0.4755], ["Ga", 0.5, 0.0, 0.4755], ["Ga", 0.6667, 0.3333, 0.4755], ["Ga", 0.8333, 0.6667, 0.4755], ["Ga", 0.8333, 0.1667, 0.4755], ["N", 0.1667, 0.6667, 0.4622], ["N", 0.3333, 1.0, 0.4622], ["N", 0.1667, 0.1667, 0.4622], ["N", 0.3333, 0.5, 0.4622], ["N", 0.5, 0.8333, 0.4622], ["N", 0.5, 0.3333, 0.4622], ["N", 0.6667, 0.6667, 0.4622], ["N", 0.8333, 1.0, 0.4622], ["N", 0.6667, 0.1667, 0.4622], ["N", 0.8333, 0.5, 0.4622], ["N", 0.0, 0.8333, 0.4622], ["N", 1.0, 0.3333, 0.4622], ["Ga", 0.1667, 0.6667, 0.4215], ["Ga", 0.3333, 1.0, 0.4215], ["Ga", 0.1667, 0.1667, 0.4215], ["Ga", 0.3333, 0.5, 0.4215], ["Ga", 0.5, 0.8333, 0.4215], ["Ga", 0.5, 0.3333, 0.4215], ["Ga", 0.6667, 0.6667, 0.4215], ["Ga", 0.8333, 1.0, 0.4215], ["Ga", 0.6667, 0.1667, 0.4215], ["Ga", 0.8333, 0.5, 0.4215], ["Ga", 0.0, 0.8333, 0.4215], ["Ga", 1.0, 0.3333, 0.4215], ["N", 0.0, 0.5, 0.4082], ["N", 0.1667, 0.8333, 0.4082], ["N", 0.0, 0.0, 0.4082], ["N", 0.1667, 0.3333, 0.4082], ["N", 0.3333, 0.6667, 0.4082], ["N", 0.3333, 0.1667, 0.4082], ["N", 0.5, 0.5, 0.4082], ["N", 0.6667, 0.8333, 0.4082], ["N", 0.5, 0.0, 0.4082], ["N", 0.6667, 0.3333, 0.4082], ["N", 0.8333, 0.6667, 0.4082], ["N", 0.8333, 0.1667, 0.4082], ["Ga", 0.0, 0.5, 0.3675], ["Ga", 0.1667, 0.8333, 0.3675], ["Ga", 0.0, 0.0, 0.3675], ["Ga", 0.1667, 0.3333, 0.3675], ["Ga", 0.3333, 0.6667, 0.3675], ["Ga", 0.3333, 0.1667, 0.3675], ["Ga", 0.5, 0.5, 0.3675], ["Ga", 0.6667, 0.8333, 0.3675], ["Ga", 0.5, 0.0, 0.3675], ["Ga", 0.6667, 0.3333, 0.3675], ["Ga", 0.8333, 0.6667, 0.3675], ["Ga", 0.8333, 0.1667, 0.3675], ["N", 0.1667, 0.6667, 0.3541], ["N", 0.3333, 1.0, 0.3541], ["N", 0.1667, 0.1667, 0.3541], ["N", 0.3333, 0.5, 0.3541], ["N", 0.5, 0.8333, 0.3541], ["N", 0.5, 0.3333, 0.3541], ["N", 0.6667, 0.6667, 0.3541], ["N", 0.8333, 1.0, 0.3541], ["N", 0.6667, 0.1667, 0.3541], ["N", 0.8333, 0.5, 0.3541], ["N", 0.0, 0.8333, 0.3541], ["N", 1.0, 0.3333, 0.3541], ["H", 0.3333, 1.0, 0.3329], ["H", 0.1667, 0.1667, 0.3329], ["H", 0.3333, 0.5, 0.3329], ["H", 0.5, 0.8333, 0.3329], ["H", 0.6667, 0.6667, 0.3329], ["H", 0.6667, 0.1667, 0.3329], ["H", 0.8333, 0.5, 0.3329], ["H", 0.0, 0.8333, 0.3329], ["H", 1.0, 0.3333, 0.3329], ["Ga", 0.9853, 0.4938, 0.9965], ["Ga", 0.1562, 0.8331, 0.9977], ["Ga", 0.9982, 0.9989, 0.0011], ["Ga", 0.168, 0.3319, 0.0009], ["Ga", 0.3259, 0.6629, 0.9974], ["Ga", 0.3324, 0.1649, 0.0023], ["Ga", 0.4976, 0.5024, 0.0012], ["Ga", 0.6679, 0.8329, 0.002], ["Ga", 0.4977, 0.9997, 0.0058], ["Ga", 0.6663, 0.3408, 0.0002], ["Ga", 0.8266, 0.6701, 0.9993], ["Ga", 0.8387, 0.1679, 0.9983], ["N", 0.1584, 0.6644, 0.0102], ["N", 0.329, 0.9955, 0.0135], ["N", 0.166, 0.1671, 0.0144], ["N", 0.3306, 0.5014, 0.0135], ["N", 0.4953, 0.8308, 0.0123], ["N", 0.4999, 0.3331, 0.0147], ["N", 0.6608, 0.6654, 0.0155], ["N", 0.8332, 0.0041, 0.014], ["N", 0.668, 0.1701, 0.0109], ["N", 0.8307, 0.5044, 0.0135], ["N", 0.9933, 0.8298, 0.0143], ["N", 0.0028, 0.3373, 0.0126], ["Ga", 0.1645, 0.6659, 0.0521], ["Ga", 0.3306, 0.9987, 0.0546], ["Ga", 0.166, 0.1669, 0.0544], ["Ga", 0.3332, 0.5003, 0.0539], ["Ga", 0.4989, 0.8306, 0.0541], ["Ga", 0.5007, 0.334, 0.0545], ["Ga", 0.6666, 0.6659, 0.0548], ["Ga", 0.8342, 0.0011, 0.0541], ["Ga", 0.669, 0.1692, 0.0539], ["Ga", 0.8343, 0.502, 0.0537], ["Ga", 0.9986, 0.832, 0.054], ["Ga", 0.0012, 0.335, 0.0533], ["N", 0.0, 0.5, 0.0673], ["N", 0.1667, 0.8333, 0.0673], ["N", 0.0, 0.0, 0.0673], ["N", 0.1667, 0.3333, 0.0673], ["N", 0.3333, 0.6667, 0.0673], ["N", 0.3333, 0.1667, 0.0673], ["N", 0.5, 0.5, 0.0673], ["N", 0.6667, 0.8333, 0.0673], ["N", 0.5, 0.0, 0.0673], ["N", 0.6667, 0.3333, 0.0673], ["N", 0.8333, 0.6667, 0.0673], ["N", 0.8333, 0.1667, 0.0673], ["Ga", 0.0, 0.5, 0.108], ["Ga", 0.1667, 0.8333, 0.108], ["Ga", 0.0, 0.0, 0.108], ["Ga", 0.1667, 0.3333, 0.108], ["Ga", 0.3333, 0.6667, 0.108], ["Ga", 0.3333, 0.1667, 0.108], ["Ga", 0.5, 0.5, 0.108], ["Ga", 0.6667, 0.8333, 0.108], ["Ga", 0.5, 0.0, 0.108], ["Ga", 0.6667, 0.3333, 0.108], ["Ga", 0.8333, 0.6667, 0.108], ["Ga", 0.8333, 0.1667, 0.108], ["N", 0.1667, 0.6667, 0.1213], ["N", 0.3333, 1.0, 0.1213], ["N", 0.1667, 0.1667, 0.1213], ["N", 0.3333, 0.5, 0.1213], ["N", 0.5, 0.8333, 0.1213], ["N", 0.5, 0.3333, 0.1213], ["N", 0.6667, 0.6667, 0.1213], ["N", 0.8333, 1.0, 0.1213], ["N", 0.6667, 0.1667, 0.1213], ["N", 0.8333, 0.5, 0.1213], ["N", 0.0, 0.8333, 0.1213], ["N", 1.0, 0.3333, 0.1213], ["Ga", 0.1667, 0.6667, 0.162], ["Ga", 0.3333, 1.0, 0.162], ["Ga", 0.1667, 0.1667, 0.162], ["Ga", 0.3333, 0.5, 0.162], ["Ga", 0.5, 0.8333, 0.162], ["Ga", 0.5, 0.3333, 0.162], ["Ga", 0.6667, 0.6667, 0.162], ["Ga", 0.8333, 1.0, 0.162], ["Ga", 0.6667, 0.1667, 0.162], ["Ga", 0.8333, 0.5, 0.162], ["Ga", 0.0, 0.8333, 0.162], ["Ga", 1.0, 0.3333, 0.162], ["N", 0.0, 0.5, 0.1754], ["N", 0.1667, 0.8333, 0.1754], ["N", 0.0, 0.0, 0.1754], ["N", 0.1667, 0.3333, 0.1754], ["N", 0.3333, 0.6667, 0.1754], ["N", 0.3333, 0.1667, 0.1754], ["N", 0.5, 0.5, 0.1754], ["N", 0.6667, 0.8333, 0.1754], ["N", 0.5, 0.0, 0.1754], ["N", 0.6667, 0.3333, 0.1754], ["N", 0.8333, 0.6667, 0.1754], ["N", 0.8333, 0.1667, 0.1754], ["Ga", 0.0, 0.5, 0.2161], ["Ga", 0.1667, 0.8333, 0.2161], ["Ga", 0.0, 0.0, 0.2161], ["Ga", 0.1667, 0.3333, 0.2161], ["Ga", 0.3333, 0.6667, 0.2161], ["Ga", 0.3333, 0.1667, 0.2161], ["Ga", 0.5, 0.5, 0.2161], ["Ga", 0.6667, 0.8333, 0.2161], ["Ga", 0.5, 0.0, 0.2161], ["Ga", 0.6667, 0.3333, 0.2161], ["Ga", 0.8333, 0.6667, 0.2161], ["Ga", 0.8333, 0.1667, 0.2161], ["N", 0.1667, 0.6667, 0.2294], ["N", 0.3333, 1.0, 0.2294], ["N", 0.1667, 0.1667, 0.2294], ["N", 0.3333, 0.5, 0.2294], ["N", 0.5, 0.8333, 0.2294], ["N", 0.5, 0.3333, 0.2294], ["N", 0.6667, 0.6667, 0.2294], ["N", 0.8333, 1.0, 0.2294], ["N", 0.6667, 0.1667, 0.2294], ["N", 0.8333, 0.5, 0.2294], ["N", 0.0, 0.8333, 0.2294], ["N", 1.0, 0.3333, 0.2294], ["H", 0.3333, 1.0, 0.2506], ["H", 0.1667, 0.1667, 0.2506], ["H", 0.3333, 0.5, 0.2506], ["H", 0.5, 0.8333, 0.2506], ["H", 0.6667, 0.6667, 0.2506], ["H", 0.6667, 0.1667, 0.2506], ["H", 0.8333, 0.5, 0.2506], ["H", 0.0, 0.8333, 0.2506], ["H", 1.0, 0.3333, 0.2506], ["O", 0.3489, 0.304, 0.918], ["O", 0.7166, 0.3212, 0.6889], ["Si", 0.4448, 0.4921, 0.7633], ["N", 0.0431, 0.1987, 0.6711], ["O", 0.884, 0.3195, 0.6602], ["O", 0.0197, 0.243, 0.6133], ["B", 0.9805, 0.065, 0.7483], ["B", 0.3771, 0.173, 0.6839], ["Si", 0.7588, 0.3941, 0.7712], ["O", 0.4902, 0.7477, 0.9279], ["N", 0.441, 0.1939, 0.7126], ["O", 0.3285, 0.8016, 0.7555], ["N", 0.0043, 0.9214, 0.6758], ["B", 0.7637, 0.0053, 0.7263], ["Si", 0.1867, 0.6927, 0.8169], ["O", 0.2201, 0.334, 0.961], ["O", 0.4682, 0.9578, 0.62], ["B", 0.8867, 0.5469, 0.8123], ["O", 0.6946, 0.8363, 0.9654], ["B", 0.0351, 0.4067, 0.7367], ["N", 0.4866, 0.4039, 0.8385], ["N", 0.474, 0.6277, 0.8398], ["B", 0.4671, 0.5106, 0.824], ["O", 0.74, 0.051, 0.6213], ["N", 0.2688, 0.686, 0.8458], ["B", 0.218, 0.611, 0.6828], ["N", 0.0972, 0.5555, 0.7413], ["O", 0.4922, 0.496, 0.8902], ["Si", 0.363, 0.3167, 0.9514], ["O", 0.2191, 0.6024, 0.7929], ["Si", 0.8568, 0.9513, 0.8494], ["O", 0.608, 0.5951, 0.7536], ["N", 0.5852, 0.8744, 0.6684], ["O", 0.7596, 0.4651, 0.802], ["Si", 0.0612, 0.141, 0.8036], ["O", 0.4427, 0.5045, 0.7965], ["B", 0.8356, 0.5265, 0.6289], ["O", 0.0432, 0.3274, 0.7579], ["B", 0.7719, 0.3388, 0.6629], ["N", 0.4033, 0.1198, 0.8374], ["Si", 0.6596, 0.6372, 0.6294], ["N", 0.3115, 0.4989, 0.9213], ["B", 0.6486, 0.5158, 0.959], ["N", 0.9754, 0.5542, 0.623], ["B", 0.4885, 0.0889, 0.6312], ["N", 0.1092, 0.0722, 0.6258], ["Si", 0.9355, 0.7614, 0.6917], ["N", 0.536, 0.4755, 0.6193], ["N", 0.7771, 0.4434, 0.9138], ["Si", 0.5702, 0.4349, 0.8703], ["B", 0.95, 0.3229, 0.9504], ["O", 0.4062, 0.5955, 0.654], ["O", 0.2567, 0.3642, 0.6358], ["N", 0.9112, 0.4262, 0.9592], ["O", 0.3465, 0.1779, 0.9647], ["O", 0.2723, 0.061, 0.6708], ["Si", 0.6302, 0.8298, 0.9097], ["N", 0.2232, 0.224, 0.8153], ["Si", 0.0129, 0.6501, 0.7428], ["B", 0.6009, 0.7402, 0.852], ["B", 0.3977, 0.6238, 0.7189], ["O", 0.9203, 0.6928, 0.9027], ["B", 0.3635, 0.652, 0.843], ["O", 0.3045, 0.6303, 0.9602], ["O", 0.1434, 0.8649, 0.9612], ["O", 0.5803, 0.3, 0.8821], ["B", 0.7441, 0.7673, 0.9503], ["O", 0.7536, 0.2369, 0.8908], ["Si", 0.9179, 0.8389, 0.9045], ["Si", 0.6508, 0.6232, 0.721], ["Si", 0.1059, 0.2161, 0.6377], ["O", 0.9679, 0.3333, 0.7131], ["B", 0.6994, 0.3212, 0.8959], ["B", 0.3045, 0.5072, 0.6358], ["Si", 0.5811, 0.3344, 0.6969], ["O", 0.257, 0.5645, 0.6168], ["O", 0.0224, 0.7245, 0.7136], ["N", 0.7229, 0.398, 0.64], ["B", 0.8129, 0.5662, 0.8966], ["O", 0.6214, 0.9565, 0.7207], ["O", 0.9623, 0.0125, 0.8242], ["Si", 0.1359, 0.9731, 0.6496], ["O", 0.1893, 0.6967, 0.6675], ["B", 0.9526, 0.2892, 0.78], ["Si", 0.6981, 0.0791, 0.8799], ["Si", 0.0054, 0.3277, 0.6808], ["Si", 0.2532, 0.631, 0.7601], ["O", 0.6442, 0.4823, 0.711], ["B", 0.4788, 0.0789, 0.85], ["O", 0.9246, 0.9135, 0.8753], ["N", 0.4733, 0.3031, 0.6692], ["O", 0.8057, 0.6364, 0.6194], ["O", 0.9761, 0.2296, 0.8023], ["Si", 0.07, 0.6868, 0.646], ["N", 0.5038, 0.4724, 0.962], ["O", 0.3401, 0.0533, 0.7631], ["N", 0.0125, 0.6207, 0.8201], ["O", 0.3181, 0.6631, 0.7029], ["O", 0.0606, 0.934, 0.9215], ["N", 0.3554, 0.566, 0.7467], ["Si", 0.2595, 0.8853, 0.7712], ["O", 0.934, 0.6612, 0.666], ["O", 0.8517, 0.5322, 0.7517], ["B", 0.3848, 0.4371, 0.9082], ["O", 0.0613, 0.3679, 0.9322], ["O", 0.554, 0.0329, 0.8616], ["Si", 0.5396, 0.3429, 0.6367], ["N", 0.1426, 0.8459, 0.6299], ["O", 0.6487, 0.7658, 0.617], ["O", 0.6655, 0.6663, 0.6623], ["N", 0.7621, 0.802, 0.9207], ["O", 0.0511, 0.0793, 0.772], ["O", 0.0432, 0.0784, 0.7228], ["O", 0.805, 0.7438, 0.7112], ["O", 0.5906, 0.784, 0.8776], ["O", 0.6841, 0.4052, 0.9608], ["Si", 0.3589, 0.2356, 0.829], ["O", 0.7222, 0.8064, 0.8377], ["Si", 0.6103, 0.9868, 0.6417], ["B", 0.0767, 0.93, 0.9499], ["O", 0.0926, 0.7875, 0.7629], ["O", 0.8383, 0.0289, 0.7498], ["B", 0.6642, 0.9459, 0.6935], ["O", 0.8889, 0.1941, 0.9616], ["N", 0.7661, 0.6538, 0.9611], ["O", 0.5776, 0.1112, 0.6534], ["O", 0.6658, 0.9918, 0.9085], ["O", 0.1502, 0.4717, 0.676], ["O", 0.3925, 0.3282, 0.7553], ["B", 0.1916, 0.4012, 0.9379], ["B", 0.3731, 0.6321, 0.9362], ["N", 0.5266, 0.6526, 0.706], ["N", 0.4598, 0.1861, 0.6181], ["N", 0.8113, 0.0092, 0.6978], ["O", 0.2598, 0.8546, 0.8042], ["B", 0.8064, 0.4349, 0.9438], ["O", 0.8049, 0.0597, 0.8603], ["O", 0.7348, 0.5549, 0.8727], ["Si", 0.5409, 0.6994, 0.6718], ["Si", 0.9777, 0.0485, 0.6911], ["Si", 0.436, 0.2076, 0.7482], ["O", 0.8384, 0.3082, 0.7777], ["O", 0.0142, 0.9901, 0.9645], ["O", 0.6019, 0.2875, 0.76]]}, "definitions": "The barrier for holes is the channel's valence edge less the insulator's, and that for electrons is the insulator's conduction edge less the channel's. By our own rule, the glass's valence edge passes over one filled level for every 20 anions, which in oxides usually puts it 0.2 to 0.7 eV under the highest, and with nitrogen can put it further. Its conduction edge passes over up to as many empty levels that are spread over fewer than ten atoms.", "run_times": ["r²SCAN and HSE06 on the channel's crystal (4 atoms): 11 s on 16 vCPUs (Intel Xeon).", "melt, quench and vibrations of the glass with PET-MAD, 6 runs (126 atoms): 2,983 to 3,091 s each on 4 vCPUs (AMD EPYC).", "r²SCAN relaxation of the glass in the DFT code, 6 runs (126 atoms): 103 to 476 s each on 16 vCPUs (AMD EPYC).", "levels of the glass in the DFT code, once with HSE06 and twice with dielectric-dependent PBE0, 6 runs (126 atoms): 282 to 423 s each on 16 vCPUs (AMD EPYC, Intel Xeon).", "melt and quench of the insulator on the channel with PET-MAD, 10 runs (312 atoms): 1,019 to 1,693 s each on 16 vCPUs (AMD EPYC, Intel Xeon).", "r²SCAN relaxation of the stack in the DFT code, 10 runs (402 atoms): 353 to 1,371 s each on 16 vCPUs (AMD EPYC, Intel Xeon)."]}